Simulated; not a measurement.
{"step": "SiH2I2* → SiHI2* + H*", "covered_by": "Si*, 21 in the cell, or 13.7 a nm²", "face": "NbSi₂(10-12)", "about": "Part of a network of reactions for the thermal atomic layer deposition of NbSi2 on itself. The slab was cut from the crystal at rev-vdW-DF2's lattice (a = 4.810, c = 6.607 Å), and is 7.6 Å thick, with its lowest 52% of atoms held and Si outermost. In rev-vdW-DF2 it had the lowest surface energy, by only 1 to 3%, of 24 endings of 6 low-index faces that aren't polar, each in its smallest cell, at chemical potentials midway between those of the film's equilibria with its two neighbouring solids. In rev-vdW-DF2's tests of this slab with Cl, CO and an adatom, a finer k-mesh than the energies' moved an energy of adsorption by up to 0.006 eV (0.5%), a wider cell (where the site was the same) by 0.01 eV (1.0%), and more held layers by 0.03 eV (2.5%), where the percentages are of those energies' mean size.", "method": "Plane-wave PAW DFT in our DFT code. rev-vdW-DF2 made the structures and vibrations, from starts that learned potentials proposed, and r²SCAN+rVV10, optB88-vdW and RPBE are single points on those structures. optB88-vdW is close kin to rev-vdW-DF2, so their agreement shows little. RPBE has no dispersion, so it binds large fragments too weakly, to the slab and to each other. A star marks what is adsorbed. Energies are electronic, with no zero-point energy unless they say so. PET-MAD ran with D3 dispersion. The slab is Nb27Si60, with its lowest 45 atoms held, in a cell of 1.53 nm² by 25 Å, with a dipole correction. Its k-mesh is 2×2 shifted for structures and 3×3 shifted for energies, which are extrapolated from a Gaussian smearing of 0.2 eV. Each energy had a search for lower electronic states. rev-vdW-DF2's also tested for a magnet, and the other methods have spin only where it found one. In a bond or a structure the slab's atoms are marked (s) and the layer's (l), and z is from the slab's highest atom under the layer alone. Atoms count as bonded within 1.22 times the sum of their covalent radii plus 0.1 Å, and hollows of different stacking aren't told apart. Wavenumbers are with the slab held still, so by the reduced mass the stretch of a bond to one of its atoms is too low, by up to about half where that atom is much the lighter. The layer is held still too, so the stretch of a heavy atom's bond to one of its light atoms can be several times too low. The layer serves as the surface. Its atoms stay near their places in the lowest arrangement found in which all touch the slab, and none of the slab's moves by over about 1.8 Å. Each energy is taken against that layer alone. Whatever the equation names is added to the whole layer. Whether such a layer would form, or last at a process's temperature, isn't tested here. Each reactant and product is at its lowest found, in a cell of its own with the whole layer. But SiH2I2* was sought by landing the free molecule, so a lower form may lie behind a barrier. A path may pass through such a form, and the values still count from the given one.", "the_layer_alone_in_rev-vdW-DF2": {"copies_by_their_bonds": {"Si to 1 Nb and 1 Si": 9, "Si to 1 Si": 4, "Si to 2 Nb and 2 Si": 2, "Si to 1 Nb and 3 Si": 2, "Si to 1 Nb and 2 Si": 2, "Si to 2 Nb and 1 Si": 1, "Si to 2 Si": 1}, "contacts_of_bonding_length_between_copies": {"Si–Si": 29}}, "search": "The learned potential PET-MAD began 18 scans and 40 guesses with the bonds half made, and refined the lowest. DFT tried 2 of its lowest paths, and a lower one may exist. Moves between sites are taken to be faster than the step.", "known_errors": ["Against 15 barriers of small molecules on Ru, Rh, Ir and NiAl, derived from measurements (three are those of functionals that match molecular beams, one of them RPBE), the mean absolute error was 0.41 eV (46% of the mean size) in rev-vdW-DF2, 0.50 (55%) in r²SCAN+rVV10, 0.35 (39%) in optB88-vdW and 0.16 (18%) in RPBE. On average rev-vdW-DF2 put the 7 from the gas 0.56 eV (77%) too low, the 5 splittings on the surface 0.29 eV (31%) too low and the 3 recombinations 0.28 eV (22%) too high. In rev-vdW-DF2, 29 differences between them of over 0.2 eV (0.87 on average) were 58% off, and 86% had the right sign. So rev-vdW-DF2 missed our pass mark (0.2 eV and 25%, with differences under 50% off and 85% right in sign). RPBE met it. Trends between faces are barely tested. No measured case had a halogen, a precursor or a large ligand, or was on Mo or a silicide.", "That check is of clean faces. Among spectators only two values were checked, water's binding among O on Ru and CO's barrier to burning among O on Rh (with 0.44 of a layer, against the measured 0.5), and the mean absolute error was 0.18 eV (20% of the mean size) in rev-vdW-DF2, 0.33 (37%) in r²SCAN+rVV10, 0.18 (21%) in optB88-vdW and 0.27 (30%) in RPBE. These are too few for a pass.", "A lower arrangement may exist. A fragment that is no step's reactant has seldom had such a start.", "Of 161 random states and tops on covered faces, a search twice as long from another seed found one lower by over 0.1 eV for 29 (18%), by 1.12 eV at most, and only a higher one for 25. It found one for 1 of the 2 that had none.", "In 14 random cases with no spin in the narrower cells, VASP's r²SCAN+rVV10 gave the saddles' heights over their two ends within 0.008 eV of this program's on average (1.0% of their mean size), and 0.04 eV at worst."], "outcome": "The top is a saddle that was converged on DFT's forces, with a negative curvature along its mode. DFT relaxations from its two sides gave the structures before and after it. Those could stop at 0.05 eV/Å, so either may be a shelf and no true minimum.", "top_above_the_reactants_eV": {"covered": {"rev-vdW-DF2": 0.51, "r²SCAN+rVV10": 0.55, "optB88-vdW": 0.58, "RPBE": 0.62, "range": "0.11 eV, 19% of their mean size (0.07 eV without RPBE)"}}, "top_above_the_free_molecule_eV": {"covered": {"rev-vdW-DF2": -0.15, "r²SCAN+rVV10": -0.08, "optB88-vdW": -0.19, "RPBE": 0.91, "range": "1.10 eV, 331% of their mean size (0.11 eV without RPBE)", "signs": "differ, but only by RPBE's"}}, "top_above_the_products_eV": {"covered": {"rev-vdW-DF2": 1.44, "r²SCAN+rVV10": 1.64, "optB88-vdW": 1.51, "RPBE": 1.44, "range": "0.20 eV, 13% of their mean size (0.20 eV without RPBE)"}}, "reaction_energy_eV": {"covered": {"rev-vdW-DF2": -0.94, "r²SCAN+rVV10": -1.09, "optB88-vdW": -0.93, "RPBE": -0.82, "range": "0.27 eV, 29% of their mean size (0.16 eV without RPBE)", "signs": "agree"}, "clean": {"rev-vdW-DF2": -0.19, "r²SCAN+rVV10": -0.16, "optB88-vdW": -0.18, "RPBE": -0.23}}, "rates": {"about": "By transition-state theory, at kT/h over the highest in free energy of the top and the two sides, with no tunnelling, diffusion or count of equivalent paths. Where two fragments meet, a constant is per site, and is to be multiplied by both coverages. The adsorbate's atoms vibrate harmonically on a rigid slab, with imaginary modes and those under 50 cm⁻¹ raised to that, which understates the entropy of what is loosely bound. They leave out the layer's own vibrations and the entropy of its arrangements.", "°C": [200, 300, 400], "forward": {"rev-vdW-DF2_zero_point_change_to_the_top_eV": -0.09, "rev-vdW-DF2_prefactor_over_the_top_at_300_°C_per_s": "1.2e+12", "log10_rate_constant_per_s": {"rev-vdW-DF2": [7.6, 8.4, 9.0], "r²SCAN+rVV10": [7.2, 8.1, 8.7], "optB88-vdW": [6.8, 7.8, 8.4], "RPBE": [6.5, 7.5, 8.2], "range": [1.1, 0.9, 0.8], "range_without_RPBE": [0.8, 0.6, 0.6]}}, "backward": {"rev-vdW-DF2_zero_point_change_to_the_top_eV": -0.07, "rev-vdW-DF2_prefactor_over_the_top_at_300_°C_per_s": "3.9e+12", "log10_rate_constant_per_s": {"rev-vdW-DF2": [-2.0, 0.6, 2.4], "r²SCAN+rVV10": [-4.2, -1.2, 0.9], "optB88-vdW": [-2.7, 0.0, 1.9], "RPBE": [-2.0, 0.6, 2.4], "range": [2.2, 1.8, 1.5], "range_without_RPBE": [2.2, 1.8, 1.5]}}, "from_the_gas": {"about": "Of an ideal gas that is trapped at every collision, and then either leaves or takes this step, on 15 sites a nm².", "collisions_per_site_and_s_at_10_Pa": [4800.0, 4400.0, 4000.0], "log10_chance_per_collision": {"rev-vdW-DF2": [-2.7, -3.0, -3.1], "r²SCAN+rVV10": [-3.5, -3.6, -3.6], "optB88-vdW": [-2.4, -2.7, -2.8], "RPBE": [-14.0, -12.3, -11.0], "range": [11.6, 9.6, 8.2], "range_without_RPBE": [1.1, 0.9, 0.8]}}}, "in_rev-vdW-DF2": {"apart": {"SiH2I2*": "no bond to the slab", "H*": "H to 1 Si", "SiHI2*": "Si to 1 Si"}, "along_the_path": {"before": {"eV_against_the_top_on_the_structures_mesh": -0.47, "parting_Si2–H4_Å": 1.49, "bonded": "no bond to the slab"}, "top": {"eV_against_the_top_on_the_structures_mesh": 0.0, "parting_Si2–H4_Å": 1.66, "bonded": "Si to 1 Si; H to 1 Si"}, "after": {"eV_against_the_top_on_the_structures_mesh": -0.67, "parting_Si2–H4_Å": 3.25, "bonded": "Si to 1 Si; H to 1 Si"}}, "at_the_top": {"bonds_to_the_slab_Å": {"Si2–Si(l)": [2.82], "H4–Si(l)": [1.83]}, "own_bonds_Å": {"I1–Si2": 2.53, "Si2–H3": 1.5, "Si2–H4": 1.66, "Si2–I5": 2.51}, "bader_charge_e": -0.28, "bader_charges_e": {"I1": -0.47, "Si2": 1.73, "H3": -0.6, "H4": -0.48, "I5": -0.46}, "work_function_eV": {"the_layer_alone": 4.68, "with_it": 4.96}, "wavenumbers_cm-1": "102i 13 23 29 45 67 175 228 328 422 616 699 787 1040 2069", "structure_Å": "I1 0.00 0.00 5.05; Si2 1.42 1.68 3.82; H3 2.62 1.65 4.73; H4 0.67 1.27 2.40; I5 0.47 3.98 4.10; Si(l) 3.35 1.96 1.78; Si(l) -0.43 0.64 1.09"}}, "notes": ["On the clean face's lowest proposed path DFT found no saddle, as it only falls towards the products, so there is no top to compare.", "SiH2I2* is bound differently on the clean face (I to 2 Nb and 1 Si; Si to 1 Si; I to 1 Nb), so the two faces' values are of unlike states.", "SiH2I2* is taken as it lands from the gas, with no full bond from its Si to the slab. A form with one may be much lower, and may be the one in which it lands on another face.", "In RPBE the reactant lies above the free molecule at this structure, so barriers and rates from that state mean little there."], "doubts": ["Some of these results are doubtful; see the notes after them."], "notes_on_the_results": {"doubts": ["In rev-vdW-DF2 3 of 5 starts of SiH2I2* on the clean face didn't stay as they were. The lowest of those became SiHI* + H* + I*, 0.62 eV below the given state, which may be short-lived.", "On PET-MAD 29 of 112 starts of SiH2I2* on the clean face broke up, so it may split as it lands. Its state is only the lowest that stayed whole.", "In rev-vdW-DF2 2 of 5 starts of SiHI2* on the clean face didn't stay as they were. The lowest of those became SiHI* + I*, 0.64 eV below the given state, which may be short-lived."]}, "run_times": ["a search for a fragment's layers with the learned potential PET-MAD (120 atoms): 4,608 s on 16 vCPUs (AMD EPYC).", "anneals by molecular dynamics, and relaxations with a learned potential, and not DFT (108 atoms): 109 s on one shared H100.", "relaxations with a learned potential, and not DFT (108 atoms): 1 s on one shared H100.", "rev-vdW-DF2 relaxation of a slab in our DFT code, 5 runs (108 atoms): 69 to 161 s each on 16 vCPUs (AMD EPYC, Intel Xeon).", "rev-vdW-DF2 single point on a slab in our DFT code, with a search for lower electronic states, 3 runs (108 to 113 atoms): 40 to 341 s each on 16 vCPUs (AMD EPYC, Intel Xeon).", "a search for a fragment's poses with the learned potential PET-MAD (113 atoms): 745 s on 16 vCPUs (Intel Xeon).", "a search for a step's saddles with the learned potential PET-MAD (113 atoms): 2,782 s on 16 vCPUs (Intel Xeon).", "rev-vdW-DF2 search for a saddle and its ends in our DFT code, with the learned potential PET-MAD choosing the steps (113 atoms): 1,145 s on 16 vCPUs (AMD EPYC).", "r²SCAN+rVV10 single point on a slab in our DFT code, with a search for lower electronic states, 2 runs (108 to 113 atoms): 116 to 304 s each on 16 vCPUs (AMD EPYC, Intel Xeon).", "optB88-vdW single point on a slab in our DFT code, with a search for lower electronic states, 2 runs (108 to 113 atoms): 65 to 87 s each on 16 vCPUs (AMD EPYC, Intel Xeon).", "RPBE single point on a slab in our DFT code, with a search for lower electronic states, 2 runs (108 to 113 atoms): 35 to 37 s each on 16 vCPUs (AMD EPYC).", "rev-vdW-DF2 force constants of an adsorbate by finite differences in our DFT code (113 atoms): 664 s on 16 vCPUs (Intel Xeon)."]}